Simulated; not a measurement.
{"conductor": "Ru (hcp)", "boundary": "(11-21)[1-100] symmetric tilt boundary", "disorientation_deg": 35, "guest": "H", "series": ["The resistance that guests add to the (11-21)[1-100] symmetric tilt boundary of Ru (hcp)", "The resistance that H adds to conductors' grain boundaries"], "method": "Landauer transmission at zero bias between two semi-infinite perfect crystals, from plane-wave PAW DFT in our DFT code, in r²SCAN, PBEsol and LAK (the meta-GGA of Lebeda, Aschebrock and Kümmel), all on one structure. The junction's potential comes from a slab of 78 atoms, with about 15 Å or more of each crystal, k-points that span 38 Å or more, a Gaussian smearing of 0.1 eV and no search for lower electronic states. The program then solved that slab again with Fermi–Dirac occupations at 300 K, on k-points that it chose for an error of 1% in the resistance (512 inequivalent ones in r²SCAN, where the table of runs counts the first run's). Each crystal's potential comes from a bulk run of its own. The plane waves fade out smoothly around 510 eV in r²SCAN, 480 eV in PBEsol and 570 eV in LAK. The conductance per area, G, is averaged over the electrons' energies at 300 K, with the atoms at rest, and is summed over 969 inequivalent k-points in r²SCAN, which the program refined. With G₁ and G₂ the perfect crystals' ballistic conductances, the specific resistance is 1/G − (1/G₁ + 1/G₂)/2, a formula that takes the arriving electrons' directions to be randomised. 1 fΩ m² is 10⁻¹⁵ Ω m². Those sizes and methods are of the cell with 4.77 guests per nm². The clean boundary has the same cutoffs, in its own repeat.", "structure_found_by": "The clean boundary is flat, ordered and at 0 K. 2,897 trials on interatomic potentials, ranked by the learned potential PET-MAD, proposed its forms. r²SCAN relaxed the best in a periodic bicrystal, whose boundaries are about 13 Å apart, and this is the lowest that ended soundly, or the simplest that ties with it. It was then set between two perfect crystals at r²SCAN's lattice, which were held at the offset of that bicrystal's grains, and r²SCAN relaxed the 20 Å between them again, in a slab with about 7 Å or more of each. At 1.19 guests per nm², a learned potential proposed the guest's sites, r²SCAN relaxed 10 of them, and the lowest sound one was taken. Each denser cell starts from that site in a smaller repeat, with no new search, so it needn't be the lowest form at its coverage, and whether it would form wasn't calculated. Every cell was relaxed as a bicrystal with guests at one of its two boundaries, whose grains could part and slide, and then between perfect crystals as the clean one was. The guests are an ordered array, and not a random one. The dilute guest had no moment over 0.1 μB, so no cell has spin.", "tests": "On 15 ordered grain boundaries in 11 conductors, 25 Å of each crystal in the slab changed the resistance by at most 0.5%. Relaxing a region about 10 Å thicker around each of those boundaries changed its resistance by at most 2%. As a second code, SIESTA with TBtrans repeated 200 of our smaller ordered boundaries in PBEsol, on the same structures and by the same formula. Of those, 95 had a guest, and 183 were drawn at random. It gave no result on 2 more. Our DFT code's whole resistance differed from SIESTA's by a median 1.3%, and by at most 20%. In seven null tests, in which the guest was the host's own atom in a shaken supercell, the resistance came within 1.5% of the clean boundary's, and our margin for a real change is twice that. Without the refined run, what the guests add in the main method moved by a median 0.2% of the clean boundary's resistance, and by at most 3%, in 51 cells of 19 cases. A null test at copper's coherent twin was then 3.6% off, so without that run the margin is 7% at a boundary that reflects under a tenth.", "lab_check": "We found no usable measurement of what a known amount of an impurity adds to a boundary's resistance. On elemental metals' clean boundaries this method missed its lab check, as in earlier studies, since real polycrystals resisted up to several times as much.", "the_dilute_site": {"about": "In r²SCAN, PBEsol and RPBE, on r²SCAN's structures, scaled to each method's lattice, at a fixed length and at 0 K. A negative energy favours the boundary over the guest's lowest site in the bulk. In 20 tests, twice the area moved such an energy by about 0.04 eV on average (3 to 6% of the mean size), and by 0.2 eV at most. The lab check above isn't of these energies.", "sort": "an added atom", "distance_from_the_boundary's_plane_A": 0.95, "segregation_energy_eV": {"r²SCAN": 0.01, "PBEsol": 0.01, "RPBE": 0.01}}, "by_coverage": [{"guests_per_nm2": 1.19, "guests'_spacing_along_their_rows_and_between_those_A": [9.4, 9.0], "doubts": ["Some of these results are doubtful; see the notes after them."], "results": {"r²SCAN": {"specific_resistance_fOhm_m2": 0.407, "conductance_per_fOhm_m2": 0.9565, "perfect_crystal's_ballistic_conductance_per_fOhm_m2": 1.57, "percent_of_channels_reflected": 38.9, "program's_estimate_of_the_k_sum's_error_in_the_conductance_percent": 0.7}, "PBEsol": {"specific_resistance_fOhm_m2": 0.408, "conductance_per_fOhm_m2": 0.9526, "perfect_crystal's_ballistic_conductance_per_fOhm_m2": 1.56, "percent_of_channels_reflected": 38.9, "program's_estimate_of_the_k_sum's_error_in_the_conductance_percent": 0.7}, "LAK": {"specific_resistance_fOhm_m2": 0.408, "conductance_per_fOhm_m2": 0.9566, "perfect_crystal's_ballistic_conductance_per_fOhm_m2": 1.57, "percent_of_channels_reflected": 39.1, "program's_estimate_of_the_k_sum's_error_in_the_conductance_percent": 0.7}}, "clean_boundary's_specific_resistance_fOhm_m2": {"r²SCAN": 0.396, "PBEsol": 0.398, "LAK": 0.398}, "added_resistance_fOhm_m2": {"r²SCAN": 0.011, "PBEsol": 0.011, "LAK": 0.01}, "added_as_percent_of_the_clean": {"r²SCAN": 3, "PBEsol": 3, "LAK": 3}, "agreement": "The change is within our margin of 3% in every method.", "in_r²SCAN": {"guest's_neighbours_within_1.25_times_its_shortest_bonds_A": {"Ru": [1.85, 1.88, 1.97, 1.99, 1.99, 1.99]}, "widening_over_the_clean_boundary_A": 0.02, "grains'_slide_from_the_start_A": 0.01, "largest_change_in_a_distance_under_3.5_A_from_the_start_A": 0.02, "guest's_Bader_charge_e": -0.22}, "notes_on_the_results": {"doubts": ["In r²SCAN and LAK this cell or the clean one lacks the second, refined self-consistent run, so their difference is less sure."]}}, {"guests_per_nm2": 2.39, "guests'_spacing_along_their_rows_and_between_those_A": [5.0, 8.3], "results": {"r²SCAN": {"specific_resistance_fOhm_m2": 0.422, "conductance_per_fOhm_m2": 0.9442, "perfect_crystal's_ballistic_conductance_per_fOhm_m2": 1.57, "percent_of_channels_reflected": 39.8, "program's_estimate_of_the_k_sum's_error_in_the_conductance_percent": 0.7}, "PBEsol": {"specific_resistance_fOhm_m2": 0.423, "conductance_per_fOhm_m2": 0.9401, "perfect_crystal's_ballistic_conductance_per_fOhm_m2": 1.56, "percent_of_channels_reflected": 39.8, "program's_estimate_of_the_k_sum's_error_in_the_conductance_percent": 0.7}, "LAK": {"specific_resistance_fOhm_m2": 0.424, "conductance_per_fOhm_m2": 0.9433, "perfect_crystal's_ballistic_conductance_per_fOhm_m2": 1.57, "percent_of_channels_reflected": 40.0, "program's_estimate_of_the_k_sum's_error_in_the_conductance_percent": 0.7}}, "clean_boundary's_specific_resistance_fOhm_m2": {"r²SCAN": 0.396, "PBEsol": 0.398, "LAK": 0.398}, "added_resistance_fOhm_m2": {"r²SCAN": 0.026, "PBEsol": 0.025, "LAK": 0.026}, "added_as_percent_of_the_clean": {"r²SCAN": 7, "PBEsol": 6, "LAK": 6}, "agreement": "All 3 methods with a value have it raise the resistance, by 6% to 7%.", "in_r²SCAN": {"guest's_neighbours_within_1.25_times_its_shortest_bonds_A": {"Ru": [1.87, 1.9, 1.95, 1.96, 1.97, 1.98]}, "widening_over_the_clean_boundary_A": 0.03, "grains'_slide_from_the_start_A": 0.18, "largest_change_in_a_distance_under_3.5_A_from_the_start_A": 0.19, "guest's_Bader_charge_e": -0.23}}, {"guests_per_nm2": 4.77, "guests'_spacing_along_their_rows_and_between_those_A": [4.7, 4.5], "results": {"r²SCAN": {"specific_resistance_fOhm_m2": 0.443, "conductance_per_fOhm_m2": 0.9256, "perfect_crystal's_ballistic_conductance_per_fOhm_m2": 1.57, "percent_of_channels_reflected": 41.0, "program's_estimate_of_the_k_sum's_error_in_the_conductance_percent": 0.6}, "PBEsol": {"specific_resistance_fOhm_m2": 0.444, "conductance_per_fOhm_m2": 0.9224, "perfect_crystal's_ballistic_conductance_per_fOhm_m2": 1.56, "percent_of_channels_reflected": 41.0, "program's_estimate_of_the_k_sum's_error_in_the_conductance_percent": 0.6}, "LAK": {"specific_resistance_fOhm_m2": 0.447, "conductance_per_fOhm_m2": 0.9235, "perfect_crystal's_ballistic_conductance_per_fOhm_m2": 1.57, "percent_of_channels_reflected": 41.3, "program's_estimate_of_the_k_sum's_error_in_the_conductance_percent": 0.7}}, "clean_boundary's_specific_resistance_fOhm_m2": {"r²SCAN": 0.396, "PBEsol": 0.398, "LAK": 0.398}, "added_resistance_fOhm_m2": {"r²SCAN": 0.048, "PBEsol": 0.047, "LAK": 0.049}, "added_as_percent_of_the_clean": {"r²SCAN": 12, "PBEsol": 12, "LAK": 12}, "agreement": "All 3 methods with a value have it raise the resistance, by 12%.", "in_r²SCAN": {"guest's_neighbours_within_1.25_times_its_shortest_bonds_A": {"Ru": [1.84, 1.87, 1.95, 2.01, 2.02, 2.02]}, "widening_over_the_clean_boundary_A": 0.07, "grains'_slide_from_the_start_A": 0.1, "largest_change_in_a_distance_under_3.5_A_from_the_start_A": 0.17, "guest's_Bader_charge_e": -0.22}}], "the_boundary": {"about": "In r²SCAN, for the clean boundary in the periodic bicrystal. A bond joins atoms within 3.24 Å. An atom is disturbed if its neighbours lie, as a root mean square, over a tenth of the shortest bond from their places in either grain.", "lattice_constants_A": [2.704, 2.704, 4.262], "energy_J_m2": 0.995, "excess_volume_A3_per_A2": 0.05, "repeat's_area_A2": 20.9, "the_boundary's_plane_is": "no mirror or glide plane", "disturbed_atoms_per_nm2": 23.9, "net_bonds_missing_per_nm2": 0.0, "shortest_distances_A": {"bicrystal": {"Ru–Ru": 2.52}, "bulk": {"Ru–Ru": 2.64}}}, "structure_at_4.77_guests_per_nm2": {"guest's_place_among_the_atoms_between_counted_from_0": 14, "repeat_in_the_plane_A": [[4.6836, 0.0, 0.0], [-2.3418, 4.4716, 0.0]], "lower_crystal": {"fills_the_heights_below_A": 2.926, "vectors_A": [[4.6836, 0.0, 0.0], [-2.3418, 4.4716, 0.0], [-2.3418, 0.4088, 1.2888]], "atoms_A": [["Ru", 0.973, 2.13, 5.826], ["Ru", 2.534, 0.098, 6.47]]}, "atoms_between_A": [["Ru", 0.97, 1.314, 3.249], ["Ru", 0.192, 3.757, 3.895], ["Ru", 3.314, 1.726, 4.541], ["Ru", -2.149, 4.166, 5.185], ["Ru", 0.974, 2.134, 5.83], ["Ru", 2.534, 0.102, 6.47], ["Ru", 3.316, 2.542, 7.111], ["Ru", 0.196, 0.512, 7.76], ["Ru", 0.973, 2.954, 8.408], ["Ru", 2.534, 0.929, 9.054], ["Ru", -1.341, 3.38, 9.688], ["Ru", 0.166, 1.338, 10.325], ["Ru", 0.987, 3.729, 10.981], ["Ru", 2.507, 1.772, 11.597], ["H", 4.083, 0.601, 12.037], ["Ru", -1.232, 4.181, 12.304], ["Ru", -0.052, 2.02, 13.071], ["Ru", 1.316, 4.084, 13.743], ["Ru", 2.189, 1.643, 14.323], ["Ru", -1.014, 3.673, 14.966], ["Ru", -0.17, 1.249, 15.626], ["Ru", 1.374, 3.27, 16.253], ["Ru", 2.153, 0.823, 16.902], ["Ru", -0.967, 2.852, 17.559], ["Ru", -0.188, 0.409, 18.205], ["Ru", 1.373, 2.439, 18.847], ["Ru", 2.156, 0.001, 19.485], ["Ru", -0.969, 2.035, 20.128], ["Ru", 2.155, 4.067, 20.772], ["Ru", 1.376, 1.626, 21.417], ["Ru", -0.186, 3.657, 22.064], ["Ru", 3.719, 1.214, 22.71]], "upper_crystal": {"fills_the_heights_above_A": 23.031, "vectors_A": [[-4.6836, 0.0, 0.0], [2.3418, -4.4716, 0.0], [2.3418, -0.4088, 1.2888]], "atoms_A": [["Ru", 3.717, -2.031, 18.843], ["Ru", 2.156, 0.0, 19.487]]}}, "notes_on_the_results": {"doubts": ["In r²SCAN the guest hardly binds to this boundary, if at all, so it wouldn't gather there. Its site lies 0.9 Å from the plane."]}, "run_times": ["r²SCAN relaxation between two leads, in our DFT code, 4 runs (53 to 213 atoms): 9 to 32 s each on one H200.", "r²SCAN relaxation of a bicrystal and its third vector, in our DFT code, 4 runs (80 to 161 atoms): 14 to 17 s each on one H200.", "transmission in our DFT code, with no result as it passed its time limit, 2 runs: 7,204 s each on one H200.", "r²SCAN transmission in our DFT code, in which at least one calculation stopped for want of memory: 1,169 s on 32 vCPUs (AMD EPYC).", "r²SCAN transmission in our DFT code, 4 runs (77 to 309 atoms): 282 to 668 s each on one H200.", "PBEsol transmission in our DFT code, 4 runs (77 to 309 atoms): 225 to 4,933 s each on one H200.", "LAK transmission in our DFT code, in which at least one calculation stopped for want of memory: 363 s on 32 vCPUs (Intel Xeon).", "LAK transmission in our DFT code, 4 runs (77 to 309 atoms): 270 to 784 s each on one H200.", "r²SCAN relaxation of a bicrystal and its third vector, in our DFT code, 2 runs (40 to 41 atoms): 37 to 103 s each on 16 vCPUs (AMD EPYC)."]}